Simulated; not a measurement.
{"formula": "Sc4SnGeC2", "space_group": "P-6m2", "property": "electric field gradients and quadrupole couplings", "method": {"name": "r²SCAN", "program": "dft", "known_error": "In our tests on 74 crystals, 83 quadrupole couplings of various elements lay typically 10% from the measured ones, and within 25% four times in five, though small ones can be far off."}, "notes": ["The gradients are for atoms at rest. Vzz is the tensor's principal value of largest size. A coupling is the size of eQVzz/h, for the isotope's tabulated quadrupole moment Q (Stone, IAEA, INDC(NDS)-0833, 2021). A site's number counts its element's sites in the structure's order.", "Spin–orbit coupling is left out, which can move the gradients at and beside Sn. In our tests it moved some heavy elements' by next to nothing, and Bi's in Bi₂Se₃ by over half."], "caution": "Some of these results are doubtful; see the notes after them.", "structure": {"cell": {"a": 3.352, "c": 14.347}, "sites": [["Sc", "2g", 0, 0, 0.3462], ["Sc", "2h", "1/3", "2/3", 0.1759], ["Sn", "1a", 0, 0, 0], ["Ge", "1d", "1/3", "2/3", 0.5], ["C", "2i", "2/3", "1/3", 0.2587]], "relaxed_in": "r²SCAN", "starting_structure": "a calculated one from the Open Quantum Materials Database"}, "values": {"sites": {"Sc1": {"Vzz_1e21_V_per_m2": 0.19, "asymmetry": 0.0, "Vzz_axis": "along c", "isotope": "45Sc", "quadrupole_coupling_size_MHz": 0.989, "highest_NQR_line_MHz": 0.212}, "Sc2": {"Vzz_1e21_V_per_m2": 1.63, "asymmetry": 0.0, "Vzz_axis": "along c", "isotope": "45Sc", "quadrupole_coupling_size_MHz": 8.69, "highest_NQR_line_MHz": 1.86}, "Sn": {"Vzz_1e21_V_per_m2": -37.9, "asymmetry": 0.0}, "Ge": {"Vzz_1e21_V_per_m2": -26.1, "asymmetry": 0.0, "isotope": "73Ge", "quadrupole_coupling_size_MHz": 124, "highest_NQR_line_MHz": 20.6}, "C": {"Vzz_1e21_V_per_m2": 0.47, "asymmetry": 0.0}}}, "ground_state": {"method": "r²SCAN", "program": "dft", "energy_above_hull_meV_per_atom": 14, "magnetic_order": "none"}, "notes_on_the_results": {"notes": ["At Sn, Ge and C, a coarser mesh of k-points may change the gradient by up to a quarter, or by 0.04 × 10²¹ V/m² where it is small."]}, "run_times": {"this_property": ["r²SCAN single point with electric field gradients (8 atoms, 3,456 k-points): 19 s on 16 vCPUs (AMD EPYC).", "r²SCAN single point with electric field gradients (8 atoms, 1,805 k-points): 24 s on 4 vCPUs (AMD EPYC).", "Together these used 6.7 vCPU-minutes."]}}